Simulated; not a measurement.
{"formula": "C24H22O12P4Rb2", "space_group": "P-1", "property": "relaxed structure and formation energy", "method": {"name": "r²SCAN+rVV10", "program": "dft", "known_error": "On molecular and organic crystals with hydrogen in our tests, none with a Hubbard U, it put 14 formation energies 0.1 eV per atom below their measured enthalpies, and made volumes 5% too small, on average. Its competing phases and elements may have used one too. Put on one zero, their energies agreed within 0.13 meV per atom in nine of ten, but about one magnetic run in fifty ended in another state."}, "notes": ["The hull is built from a list of measured and predicted phases of these elements, in the same method. Most of those were relaxed by a learned potential and then loosely by DFT, which in a few left the potential's cell as it was.", "The formation energy leaves out zero-point energy, which matters with so much hydrogen.", "An organic compound can lie far above the hull and still keep, since its bonds change only over high barriers.", "The groups are judged by their atoms' distances, and leave out bonds to metals.", "A label such as H1 counts that element's sites, in the structure's order.", "The formation energy is relative to bcc Rb, H₂ molecules, graphite, black P (measured enthalpies usually start from red P or else from white P, which lies higher) and O₂ molecules.", "Our list of phases has no other structure of this formula, so none was compared.", "The gap in r²SCAN+rVV10 is typically 20 to 30% too narrow, by our tests."], "values": {"formation_energy_eV_per_atom": -0.68, "energy_above_hull_meV_per_atom": 110, "cohesive_energy_eV_per_atom": 5.16, "band_gap_eV": 3.22, "gap_is_direct": false, "least_direct_gap_eV": 3.24, "density_g_per_cm3": 2.03, "volume_Å3_per_atom": 10.19, "magnetic_order": "none", "covalent_groups_of_non_metals_per_formula_unit": {"C12H12O6P2": 1, "C12H10O6P2": 1}, "dimensions_of_bonding": 3, "is_polar": false, "nearest_neighbours_Å": {"H–O": 1.02, "H–C": 1.08, "C–C": 1.39, "P–O": 1.5, "Rb–O": 2.84}, "neighbours": {"Rb": "10 O at 2.84 to 3.33 Å [1 more O at 3.69 Å]", "H1 and H11": "2 O (1 at 1.05 to 1.10 and 1 at 1.30 to 1.42 Å) (172 to 176° apart)", "H2, H3, H4, H5, H6, H7, H8 and H10": "1 C at 1.08 Å", "H9": "1 O at 1.02 Å, facing 1 O at 1.53 Å (O–H···O 174°)", "C1, C3, C5, C6, C7, C8, C10 and C11": "1 H at 1.08 Å and 2 C at 1.39 to 1.41 Å (C–C–C 121°)", "C2 and C12": "3 C at 1.40 to 1.48 Å", "C4 and C9": "2 C at 1.39 to 1.40 Å (119° apart) and 1 P at 1.79 Å", "P1 and P2": "3 O at 1.50 to 1.58 Å and 1 C at 1.79 Å", "O1": "1 H at 1.05 Å, 1 P at 1.56 Å and 1 Rb at 2.97 Å", "O2": "1 H at 1.42 Å, 1 P at 1.51 Å and 2 Rb at 2.84 and 3.31 Å", "O3": "1 H at 1.02 Å, 1 P at 1.58 Å and 2 Rb at 3.12 and 3.24 Å", "O4": "1 P at 1.50 Å and 2 Rb at 2.85 and 3.33 Å", "O5": "1 H at 1.10 Å, 1 P at 1.55 Å and 2 Rb at 2.89 and 3.30 Å", "O6": "1 H at 1.30 Å, 1 P at 1.52 Å and 1 Rb at 3.00 Å"}, "shortest_distances_of_other_pairs_Å": {"Rb–P": 3.59}, "lowest_mixture_of_other_formulas": [{"formula": "CH5PO3", "space_group": "P2_1/c", "share_of_atoms": 0.312, "formation_energy_eV_per_atom": -1.091, "structure_is_from": "the Materials Project"}, {"formula": "C", "share_of_atoms": 0.297}, {"formula": "CH4", "space_group": "I-43m", "share_of_atoms": 0.234, "formation_energy_eV_per_atom": -0.258, "structure_is_from": "the Materials Project"}, {"formula": "RbPO3", "space_group": "P2_1/c", "share_of_atoms": 0.156, "formation_energy_eV_per_atom": -2.488, "structure_is_from": "the Materials Project"}], "energy_above_that_mixture_meV_per_atom": 110}, "structure": {"cell": {"a": 5.887, "b": 7.544, "c": 15.11, "alpha": 102.46, "beta": 93.81, "gamma": 93.28}, "sites": [["Rb", "2i", 0.2193, 0.2278, 0.486], ["H", "2i", -0.0378, 0.5402, 0.3561], ["H", "2i", 0.033, 0.4721, 0.1792], ["H", "2i", 0.1136, 0.0267, 0.2672], ["H", "2i", 0.1346, 0.3814, 0.0238], ["H", "2i", 0.2407, 0.928, 0.1169], ["H", "2i", 0.217, 0.3092, 0.9004], ["H", "2i", 0.3173, 0.2232, 0.7457], ["H", "2i", 0.3451, 0.8558, 0.9972], ["H", "2i", 0.4045, 1.0085, 0.617], ["H", "2i", 0.4738, 0.7607, 0.8453], ["H", "2i", 0.4318, 0.4341, 0.3628], ["C", "2i", 0.0108, 0.0518, 0.2094], ["C", "2i", 0.04, 0.9717, 0.954], ["C", "2i", 0.0838, 0.9964, 0.1231], ["C", "2i", 0.1905, 0.8595, 0.778], ["C", "2i", 0.198, 0.5203, 0.162], ["C", "2i", 0.2423, 0.8834, 0.9403], ["C", "2i", 0.2568, 0.4692, 0.0731], ["C", "2i", 0.3167, 0.8285, 0.854], ["C", "2i", 0.349, 0.6324, 0.2287], ["C", "2i", 0.3821, 0.3595, 0.8848], ["C", "2i", 0.4397, 0.3087, 0.796], ["C", "2i", 0.4682, 0.5277, 0.0474], ["P", "2i", 0.2769, 0.775, 0.6661], ["P", "2i", 0.2819, 0.6985, 0.3447], ["O", "2i", 0.0179, 0.668, 0.3453], ["O", "2i", 0.1094, 0.6207, 0.6162], ["O", "2i", 0.2536, 0.9331, 0.6128], ["O", "2i", 0.3617, 0.8934, 0.3849], ["O", "2i", 0.3981, 0.5716, 0.3993], ["O", "2i", 0.4752, 0.2681, 0.3258]], "relaxed_in": "r²SCAN+rVV10", "before_relaxation": {"source": "a measured one from the Crystallography Open Database", "space_group": "P-1", "cell": {"a": 5.872, "b": 7.68, "c": 15.242, "alpha": 101.82, "beta": 91.52, "gamma": 93.71}, "sites": [["Rb", "2i", 0.2208, 0.2161, 0.4858], ["H", "2i", 0.0069, 0.5561, 0.3585], ["H", "2i", 0.0601, 0.4878, 0.1851], ["H", "2i", 0.1071, 0.0336, 0.256], ["H", "2i", 0.1535, 0.4002, 0.0366], ["H", "2i", 0.2219, 0.9359, 0.1108], ["H", "2i", 0.2339, 0.3239, 0.9073], ["H", "2i", 0.3253, 0.2393, 0.7585], ["H", "2i", 0.3247, 0.8573, 0.985], ["H", "2i", 0.3806, 0.9937, 0.6218], ["H", "2i", 0.4424, 0.7644, 0.8399], ["H", "2i", 0.4906, 0.3859, 0.3549], ["C", "2i", 0.0179, 0.0549, 0.2069], ["C", "2i", 0.039, 0.9703, 0.9535], ["C", "2i", 0.0869, 0.9978, 0.1204], ["C", "2i", 0.1809, 0.8567, 0.7774], ["C", "2i", 0.2047, 0.5264, 0.1666], ["C", "2i", 0.236, 0.8809, 0.9362], ["C", "2i", 0.2606, 0.4744, 0.0779], ["C", "2i", 0.3064, 0.825, 0.8496], ["C", "2i", 0.3567, 0.6337, 0.2288], ["C", "2i", 0.3782, 0.3634, 0.8889], ["C", "2i", 0.4327, 0.3122, 0.8002], ["C", "2i", 0.4701, 0.5283, 0.0478], ["P", "2i", 0.2625, 0.7758, 0.6648], ["P", "2i", 0.2946, 0.6985, 0.3449], ["O", "2i", 0.0343, 0.6613, 0.3518], ["O", "2i", 0.0876, 0.6335, 0.6173], ["O", "2i", 0.2533, 0.935, 0.6153], ["O", "2i", 0.3629, 0.8919, 0.3801], ["O", "2i", 0.4242, 0.5819, 0.3967], ["O", "2i", 0.4945, 0.2771, 0.3316]]}}, "measured": ["The calculation began from the structure of COD 1563024 (Kinnibrugh et al., Journal of Solid State Chemistry, 2012, doi:10.1016/j.jssc.2011.12.034)."], "notes_on_the_results": {"notes": ["DFT reaches this structure both by itself and after a learned potential has taken the relaxation's first steps. No distortion of lower symmetry was looked for, except any that an order of spins or orbitals brings, so the crystal may be unstable against one.", "No moments survive from a start with parallel spins.", "The band gap is indirect, from the zone-boundary point k = (0.5, −0.5, 0.5) to a point near k = (0.42, 0.19, −0.65). The least direct gap lies at the zone-boundary point k = (0.5, −0.5, 0). Here k is in the reciprocal axes of the conventional cell."]}, "run_times": {"relaxation_and_ground_state": ["The learned potential PET-MAD, first guess at the structure, which DFT may not use (64 atoms): 45 s on 4 vCPUs (AMD EPYC).", "r²SCAN+rVV10 single point, 3 runs (64 atoms): from 18 s (18 k-points, spin-polarised) to 28 s (60 k-points) on 16 vCPUs (AMD EPYC), summing to 70 s.", "r²SCAN+rVV10 relaxation, 2 runs (64 atoms): 35 s (12 k-points, 12 steps) and 40 s (18 k-points, 13 steps) on 16 vCPUs (AMD EPYC).", "r²SCAN+rVV10 single point with band energies, 3 runs (64 atoms, 18 k-points): from 17 s (bands at 15 k-points) to 39 s (bands at 82 k-points) on 16 vCPUs (AMD EPYC), summing to 86 s.", "Together these used 65 vCPU-minutes."]}}